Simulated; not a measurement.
{"series": "Single H atoms in oxygen vacancies in amorphous Al–Sn–Zn oxide (Al:Sn:Zn = 1:2:4)", "what_changes": "the site, named by the metals about the O that was taken out", "about": "These values are gathered from the members' own records, and the series may have further members that aren't given here. A pair of members is compared in the methods that have both. The methods disagree on it if two put it in opposite orders, each by more than any stated margin, and it's otherwise too close to tell if one is within that margin. Signs are counted likewise. A percentage is null where the mean size is within the margin. Agreement between methods doesn't show that they're right.", "quantities": [{"quantity": "the level (+1/−1) from the conduction edge, in eV", "methods_and_checks": ["Plane-wave PAW DFT, in periodic amorphous cells of 52 to 72 metal atoms that a learned potential quenched and r²SCAN relaxed. r²SCAN found the structures, and the hybrids are single points there. DD-PBE0 has 1/ε∞ of exact exchange, and HISS is a double range-separated hybrid. \"HSE06, relaxed\" is no single point, but has each structure converged again in HSE06. At each charge DFT relaxed starting structures about the site, and for a full shell that stayed there a learned potential proposed more. The lowest form at the site was taken, which needn't be the lowest in the cell. Where hops were searched, it then settled, step by step, into any lower minimum that it reaches with its electrons kept, either over less than 0.2 eV or, if that minimum is no hop away, by a way no higher than its lowest hop. Values are for the settled form unless they say otherwise. Only forms with the H on metal were searched, and a hydroxyl beside trapped electrons may lie lower, as one did by 1.1 eV in r²SCAN in a cell of amorphous SnO₂. Further electrons count as the defect's if a metal within 4.2 Å of the H has a good share of them, so their trap may be a new bond beside it. Some starts at −1 moved metals, an O or the H by 1 to 3 Å to make room for one, and how fast such a form arises is unknown. The learned potential followed up only the first round of those starts, and only where that gave a new or lower form. A formation energy has the Fermi level at the conduction edge, counts O from ½O₂ and H from ½H₂ at rest, and has Kumagai and Oba's correction for a charge's images. A level (q/q′) is the Fermi level at which those charges tie. Levels are counted from the same method's conduction edge in the perfect cell, with its atoms at rest, so a negative one is in the gap and a positive one in the band. A site that has no such form, as one that traps nothing, has no value. A random sample of defects was repeated, across some tens of amorphous oxides of In or Sn with various other cations. From each method's conduction edge, 136 levels lay on average 0.53 eV higher in r²SCAN than in the RPA with G₀W₀'s edge, and 0.38 higher in HSE06 (20 and 14% of G₀W₀'s gap). DD-PBE0's and HISS's differed from the RPA's by 2 and 4% of it (root mean squares), though their gaps are 19 and 23% wider. None of those was a one-electron level, or that of a hydroxyl's own search. Shallow forms may ionise in a larger cell. Nothing that this method gives for defects in this film has been checked against measurements. Against six measured amorphous oxides with Sn or Mg, HSE06's gaps were on average 31% too narrow, and HISS's and DD-PBE0's 12 and 15% off (root mean squares). What follows is of the same method in oxides of In, Ga and Zn alone. We found no measured thermodynamic level or formation energy of this defect in an amorphous film, so those and their trends with composition are unchecked. In crystalline ZnO, r²SCAN makes H on an O site a shallow donor, as is observed. Five of hydrogen's harmonic wavenumbers in crystalline ZnO and In₂O₃ were 5.3% from measured ones in r²SCAN (root mean square, with the stretches' anharmonicity taken out), which just misses our bar of 5%. This defect's two were 8% low and 5% high. HSE06's gap of amorphous InGaZnO₄ is 21% under measured ones, and DD-PBE0's and HISS's are 8 to 9% over."], "members": [{"member": "cell 1, site 97 (AlSnZn)", "r²SCAN": 1.14, "HSE06": 0.9, "DD-PBE0": 0.46, "HISS": 0.6, "HSE06, relaxed": 0.84}, {"member": "cell 2, site 161 (SnZn2)", "r²SCAN": 0.36, "HSE06": 0.15, "DD-PBE0": -0.28, "HISS": -0.11, "HSE06, relaxed": 0.06}, {"member": "cell 3, site 139 (Sn2Zn)", "note": "Its trapped form is shallow in r²SCAN.", "r²SCAN": 0.2, "HSE06": -0.05, "DD-PBE0": -0.51, "HISS": -0.45, "HSE06, relaxed": -0.1}, {"member": "cell 4, site 122 (SnZn2)", "r²SCAN": 0.63, "HSE06": 0.47, "DD-PBE0": 0.05, "HISS": 0.25, "HSE06, relaxed": 0.42}, {"member": "cell 5, site 91 (Zn4)", "note": "Its trapped form is shallow in r²SCAN.", "r²SCAN": 0.76, "HSE06": 0.5, "DD-PBE0": 0.05, "HISS": 0.14, "HSE06, relaxed": 0.46}, {"member": "cell 6, site 154 (SnZn3)", "r²SCAN": 0.69, "HSE06": 0.47, "DD-PBE0": 0.03, "HISS": 0.13, "HSE06, relaxed": 0.44}], "agreement": {"margin": 0.05, "all methods": {"on_each_member's_sign": {"agree": 1, "disagree": 2, "too_close_to_tell": 3}, "on_each_pair's_order": {"agree": 12, "disagree": 2, "too_close_to_tell": 1}}, "HSE06 against r²SCAN": {"on_each_member's_sign": {"agree": 5, "disagree": 0, "too_close_to_tell": 1}, "on_each_pair's_order": {"agree": 12, "disagree": 0, "too_close_to_tell": 3}, "mean_difference": -0.223, "mean_absolute_difference_as_percent_of_the_mean_size": 35.4, "mean_absolute_difference_in_changes_between_members_as_percent_of_their_mean_size": 10.7}, "DD-PBE0 against r²SCAN": {"on_each_member's_sign": {"agree": 1, "disagree": 2, "too_close_to_tell": 3}, "on_each_pair's_order": {"agree": 12, "disagree": 0, "too_close_to_tell": 3}, "mean_difference": -0.663, "mean_absolute_difference_as_percent_of_the_mean_size": 105.3, "mean_absolute_difference_in_changes_between_members_as_percent_of_their_mean_size": 14.8}, "HISS against r²SCAN": {"on_each_member's_sign": {"agree": 4, "disagree": 2}, "on_each_pair's_order": {"agree": 12, "disagree": 2, "too_close_to_tell": 1}, "mean_difference": -0.537, "mean_absolute_difference_as_percent_of_the_mean_size": 85.2, "mean_absolute_difference_in_changes_between_members_as_percent_of_their_mean_size": 30.5}, "HSE06, relaxed against r²SCAN": {"on_each_member's_sign": {"agree": 5, "disagree": 1}, "on_each_pair's_order": {"agree": 12, "disagree": 0, "too_close_to_tell": 3}, "mean_difference": -0.277, "mean_absolute_difference_as_percent_of_the_mean_size": 43.9, "mean_absolute_difference_in_changes_between_members_as_percent_of_their_mean_size": 10.1}}}, {"quantity": "the level (+1/−1) from the conduction edge once each charge has made the most downhill of its lowest few hops, if any, in eV", "methods_and_checks": ["Plane-wave PAW DFT, in periodic amorphous cells of 52 to 72 metal atoms that a learned potential quenched and r²SCAN relaxed. r²SCAN found the structures, and the hybrids are single points there. DD-PBE0 has 1/ε∞ of exact exchange, and HISS is a double range-separated hybrid. \"HSE06, relaxed\" is no single point, but has each structure converged again in HSE06. At each charge DFT relaxed starting structures about the site, and for a full shell that stayed there a learned potential proposed more. The lowest form at the site was taken, which needn't be the lowest in the cell. Where hops were searched, it then settled, step by step, into any lower minimum that it reaches with its electrons kept, either over less than 0.2 eV or, if that minimum is no hop away, by a way no higher than its lowest hop. Values are for the settled form unless they say otherwise. Only forms with the H on metal were searched, and a hydroxyl beside trapped electrons may lie lower, as one did by 1.1 eV in r²SCAN in a cell of amorphous SnO₂. Further electrons count as the defect's if a metal within 4.2 Å of the H has a good share of them, so their trap may be a new bond beside it. Some starts at −1 moved metals, an O or the H by 1 to 3 Å to make room for one, and how fast such a form arises is unknown. The learned potential followed up only the first round of those starts, and only where that gave a new or lower form. A formation energy has the Fermi level at the conduction edge, counts O from ½O₂ and H from ½H₂ at rest, and has Kumagai and Oba's correction for a charge's images. A level (q/q′) is the Fermi level at which those charges tie. Levels are counted from the same method's conduction edge in the perfect cell, with its atoms at rest, so a negative one is in the gap and a positive one in the band. A site that has no such form, as one that traps nothing, has no value. A random sample of defects was repeated, across some tens of amorphous oxides of In or Sn with various other cations. From each method's conduction edge, 136 levels lay on average 0.53 eV higher in r²SCAN than in the RPA with G₀W₀'s edge, and 0.38 higher in HSE06 (20 and 14% of G₀W₀'s gap). DD-PBE0's and HISS's differed from the RPA's by 2 and 4% of it (root mean squares), though their gaps are 19 and 23% wider. None of those was a one-electron level, or that of a hydroxyl's own search. Shallow forms may ionise in a larger cell. Nothing that this method gives for defects in this film has been checked against measurements. Against six measured amorphous oxides with Sn or Mg, HSE06's gaps were on average 31% too narrow, and HISS's and DD-PBE0's 12 and 15% off (root mean squares). What follows is of the same method in oxides of In, Ga and Zn alone. We found no measured thermodynamic level or formation energy of this defect in an amorphous film, so those and their trends with composition are unchecked. In crystalline ZnO, r²SCAN makes H on an O site a shallow donor, as is observed. Five of hydrogen's harmonic wavenumbers in crystalline ZnO and In₂O₃ were 5.3% from measured ones in r²SCAN (root mean square, with the stretches' anharmonicity taken out), which just misses our bar of 5%. This defect's two were 8% low and 5% high. HSE06's gap of amorphous InGaZnO₄ is 21% under measured ones, and DD-PBE0's and HISS's are 8 to 9% over."], "members": [{"member": "cell 1, site 97 (AlSnZn)", "r²SCAN": 1.14, "HSE06": 0.9, "DD-PBE0": 0.46, "HISS": 0.6, "HSE06, relaxed": 0.84}, {"member": "cell 2, site 161 (SnZn2)", "r²SCAN": 0.36, "HSE06": 0.15, "DD-PBE0": -0.28, "HISS": -0.11, "HSE06, relaxed": 0.06}, {"member": "cell 3, site 139 (Sn2Zn)", "note": "Its trapped form is shallow in r²SCAN.", "r²SCAN": 0.27, "HSE06": 0.05, "DD-PBE0": -0.43, "HISS": -0.46, "HSE06, relaxed": 0.01}, {"member": "cell 4, site 122 (SnZn2)", "r²SCAN": 0.63, "HSE06": 0.47, "DD-PBE0": 0.05, "HISS": 0.25, "HSE06, relaxed": 0.42}, {"member": "cell 5, site 91 (Zn4)", "note": "Its trapped form is shallow in r²SCAN.", "r²SCAN": 0.76, "HSE06": 0.5, "DD-PBE0": 0.05, "HISS": 0.14, "HSE06, relaxed": 0.46}, {"member": "cell 6, site 154 (SnZn3)", "r²SCAN": 0.74, "HSE06": 0.57, "DD-PBE0": 0.12, "HISS": 0.18, "HSE06, relaxed": 0.53}], "agreement": {"margin": 0.05, "all methods": {"on_each_member's_sign": {"agree": 2, "disagree": 2, "too_close_to_tell": 2}, "on_each_pair's_order": {"agree": 11, "disagree": 2, "too_close_to_tell": 2}}, "HSE06 against r²SCAN": {"on_each_member's_sign": {"agree": 5, "disagree": 0, "too_close_to_tell": 1}, "on_each_pair's_order": {"agree": 13, "disagree": 0, "too_close_to_tell": 2}, "mean_difference": -0.21, "mean_absolute_difference_as_percent_of_the_mean_size": 32.3, "mean_absolute_difference_in_changes_between_members_as_percent_of_their_mean_size": 12.7}, "DD-PBE0 against r²SCAN": {"on_each_member's_sign": {"agree": 2, "disagree": 2, "too_close_to_tell": 2}, "on_each_pair's_order": {"agree": 13, "disagree": 0, "too_close_to_tell": 2}, "mean_difference": -0.655, "mean_absolute_difference_as_percent_of_the_mean_size": 100.8, "mean_absolute_difference_in_changes_between_members_as_percent_of_their_mean_size": 16.4}, "HISS against r²SCAN": {"on_each_member's_sign": {"agree": 4, "disagree": 2}, "on_each_pair's_order": {"agree": 12, "disagree": 2, "too_close_to_tell": 1}, "mean_difference": -0.55, "mean_absolute_difference_as_percent_of_the_mean_size": 84.6, "mean_absolute_difference_in_changes_between_members_as_percent_of_their_mean_size": 39.2}, "HSE06, relaxed against r²SCAN": {"on_each_member's_sign": {"agree": 5, "disagree": 0, "too_close_to_tell": 1}, "on_each_pair's_order": {"agree": 12, "disagree": 0, "too_close_to_tell": 3}, "mean_difference": -0.263, "mean_absolute_difference_as_percent_of_the_mean_size": 40.5, "mean_absolute_difference_in_changes_between_members_as_percent_of_their_mean_size": 13.4}}}, {"quantity": "the formation energy at charge +1, in eV", "methods_and_checks": ["Plane-wave PAW DFT, in periodic amorphous cells of 52 to 72 metal atoms that a learned potential quenched and r²SCAN relaxed. r²SCAN found the structures, and the hybrids are single points there. DD-PBE0 has 1/ε∞ of exact exchange, and HISS is a double range-separated hybrid. \"HSE06, relaxed\" is no single point, but has each structure converged again in HSE06. At each charge DFT relaxed starting structures about the site, and for a full shell that stayed there a learned potential proposed more. The lowest form at the site was taken, which needn't be the lowest in the cell. Where hops were searched, it then settled, step by step, into any lower minimum that it reaches with its electrons kept, either over less than 0.2 eV or, if that minimum is no hop away, by a way no higher than its lowest hop. Values are for the settled form unless they say otherwise. Only forms with the H on metal were searched, and a hydroxyl beside trapped electrons may lie lower, as one did by 1.1 eV in r²SCAN in a cell of amorphous SnO₂. Further electrons count as the defect's if a metal within 4.2 Å of the H has a good share of them, so their trap may be a new bond beside it. Some starts at −1 moved metals, an O or the H by 1 to 3 Å to make room for one, and how fast such a form arises is unknown. The learned potential followed up only the first round of those starts, and only where that gave a new or lower form. A formation energy has the Fermi level at the conduction edge, counts O from ½O₂ and H from ½H₂ at rest, and has Kumagai and Oba's correction for a charge's images. A level (q/q′) is the Fermi level at which those charges tie. Levels are counted from the same method's conduction edge in the perfect cell, with its atoms at rest, so a negative one is in the gap and a positive one in the band. A site that has no such form, as one that traps nothing, has no value. A random sample of defects was repeated, across some tens of amorphous oxides of In or Sn with various other cations. From each method's conduction edge, 136 levels lay on average 0.53 eV higher in r²SCAN than in the RPA with G₀W₀'s edge, and 0.38 higher in HSE06 (20 and 14% of G₀W₀'s gap). DD-PBE0's and HISS's differed from the RPA's by 2 and 4% of it (root mean squares), though their gaps are 19 and 23% wider. None of those was a one-electron level, or that of a hydroxyl's own search. Shallow forms may ionise in a larger cell. Nothing that this method gives for defects in this film has been checked against measurements. Against six measured amorphous oxides with Sn or Mg, HSE06's gaps were on average 31% too narrow, and HISS's and DD-PBE0's 12 and 15% off (root mean squares). What follows is of the same method in oxides of In, Ga and Zn alone. We found no measured thermodynamic level or formation energy of this defect in an amorphous film, so those and their trends with composition are unchecked. In crystalline ZnO, r²SCAN makes H on an O site a shallow donor, as is observed. Five of hydrogen's harmonic wavenumbers in crystalline ZnO and In₂O₃ were 5.3% from measured ones in r²SCAN (root mean square, with the stretches' anharmonicity taken out), which just misses our bar of 5%. This defect's two were 8% low and 5% high. HSE06's gap of amorphous InGaZnO₄ is 21% under measured ones, and DD-PBE0's and HISS's are 8 to 9% over."], "members": [{"member": "cell 1, site 97 (AlSnZn)", "r²SCAN": 2.92, "HSE06": 2.98, "DD-PBE0": 3.47, "HISS": 3.55, "HSE06, relaxed": 3.03}, {"member": "cell 2, site 161 (SnZn2)", "r²SCAN": 2.94, "HSE06": 2.99, "DD-PBE0": 3.46, "HISS": 3.58, "HSE06, relaxed": 3.04}, {"member": "cell 3, site 139 (Sn2Zn)", "r²SCAN": 3.19, "HSE06": 3.2, "DD-PBE0": 3.68, "HISS": 3.8, "HSE06, relaxed": 3.26}, {"member": "cell 4, site 122 (SnZn2)", "r²SCAN": 2.98, "HSE06": 3.02, "DD-PBE0": 3.51, "HISS": 3.64, "HSE06, relaxed": 3.06}, {"member": "cell 5, site 91 (Zn4)", "r²SCAN": 2.78, "HSE06": 2.88, "DD-PBE0": 3.38, "HISS": 3.56, "HSE06, relaxed": 2.9}, {"member": "cell 6, site 154 (SnZn3)", "r²SCAN": 2.59, "HSE06": 2.62, "DD-PBE0": 3.09, "HISS": 3.2, "HSE06, relaxed": 2.64}], "agreement": {"margin": 0.05, "all methods": {"on_each_member's_sign": {"agree": 6, "disagree": 0}, "on_each_pair's_order": {"agree": 10, "disagree": 0, "too_close_to_tell": 5}}, "HSE06 against r²SCAN": {"on_each_member's_sign": {"agree": 6, "disagree": 0}, "on_each_pair's_order": {"agree": 12, "disagree": 0, "too_close_to_tell": 3}, "mean_difference": 0.0483, "mean_absolute_difference_as_percent_of_the_mean_size": 1.7, "mean_absolute_difference_in_changes_between_members_as_percent_of_their_mean_size": 15.2}, "DD-PBE0 against r²SCAN": {"on_each_member's_sign": {"agree": 6, "disagree": 0}, "on_each_pair's_order": {"agree": 12, "disagree": 0, "too_close_to_tell": 3}, "mean_difference": 0.532, "mean_absolute_difference_as_percent_of_the_mean_size": 18.3, "mean_absolute_difference_in_changes_between_members_as_percent_of_their_mean_size": 19.6}, "HISS against r²SCAN": {"on_each_member's_sign": {"agree": 6, "disagree": 0}, "on_each_pair's_order": {"agree": 11, "disagree": 0, "too_close_to_tell": 4}, "mean_difference": 0.655, "mean_absolute_difference_as_percent_of_the_mean_size": 22.6, "mean_absolute_difference_in_changes_between_members_as_percent_of_their_mean_size": 27.9}, "HSE06, relaxed against r²SCAN": {"on_each_member's_sign": {"agree": 6, "disagree": 0}, "on_each_pair's_order": {"agree": 12, "disagree": 0, "too_close_to_tell": 3}, "mean_difference": 0.0883, "mean_absolute_difference_as_percent_of_the_mean_size": 3.0, "mean_absolute_difference_in_changes_between_members_as_percent_of_their_mean_size": 13.5}}}, {"quantity": "the formation energy at charge −1, in eV", "methods_and_checks": ["Plane-wave PAW DFT, in periodic amorphous cells of 52 to 72 metal atoms that a learned potential quenched and r²SCAN relaxed. r²SCAN found the structures, and the hybrids are single points there. DD-PBE0 has 1/ε∞ of exact exchange, and HISS is a double range-separated hybrid. \"HSE06, relaxed\" is no single point, but has each structure converged again in HSE06. At each charge DFT relaxed starting structures about the site, and for a full shell that stayed there a learned potential proposed more. The lowest form at the site was taken, which needn't be the lowest in the cell. Where hops were searched, it then settled, step by step, into any lower minimum that it reaches with its electrons kept, either over less than 0.2 eV or, if that minimum is no hop away, by a way no higher than its lowest hop. Values are for the settled form unless they say otherwise. Only forms with the H on metal were searched, and a hydroxyl beside trapped electrons may lie lower, as one did by 1.1 eV in r²SCAN in a cell of amorphous SnO₂. Further electrons count as the defect's if a metal within 4.2 Å of the H has a good share of them, so their trap may be a new bond beside it. Some starts at −1 moved metals, an O or the H by 1 to 3 Å to make room for one, and how fast such a form arises is unknown. The learned potential followed up only the first round of those starts, and only where that gave a new or lower form. A formation energy has the Fermi level at the conduction edge, counts O from ½O₂ and H from ½H₂ at rest, and has Kumagai and Oba's correction for a charge's images. A level (q/q′) is the Fermi level at which those charges tie. Levels are counted from the same method's conduction edge in the perfect cell, with its atoms at rest, so a negative one is in the gap and a positive one in the band. A site that has no such form, as one that traps nothing, has no value. A random sample of defects was repeated, across some tens of amorphous oxides of In or Sn with various other cations. From each method's conduction edge, 136 levels lay on average 0.53 eV higher in r²SCAN than in the RPA with G₀W₀'s edge, and 0.38 higher in HSE06 (20 and 14% of G₀W₀'s gap). DD-PBE0's and HISS's differed from the RPA's by 2 and 4% of it (root mean squares), though their gaps are 19 and 23% wider. None of those was a one-electron level, or that of a hydroxyl's own search. Shallow forms may ionise in a larger cell. Nothing that this method gives for defects in this film has been checked against measurements. Against six measured amorphous oxides with Sn or Mg, HSE06's gaps were on average 31% too narrow, and HISS's and DD-PBE0's 12 and 15% off (root mean squares). What follows is of the same method in oxides of In, Ga and Zn alone. We found no measured thermodynamic level or formation energy of this defect in an amorphous film, so those and their trends with composition are unchecked. In crystalline ZnO, r²SCAN makes H on an O site a shallow donor, as is observed. Five of hydrogen's harmonic wavenumbers in crystalline ZnO and In₂O₃ were 5.3% from measured ones in r²SCAN (root mean square, with the stretches' anharmonicity taken out), which just misses our bar of 5%. This defect's two were 8% low and 5% high. HSE06's gap of amorphous InGaZnO₄ is 21% under measured ones, and DD-PBE0's and HISS's are 8 to 9% over."], "members": [{"member": "cell 1, site 97 (AlSnZn)", "r²SCAN": 5.21, "HSE06": 4.78, "DD-PBE0": 4.39, "HISS": 4.76, "HSE06, relaxed": 4.71}, {"member": "cell 2, site 161 (SnZn2)", "r²SCAN": 3.66, "HSE06": 3.28, "DD-PBE0": 2.9, "HISS": 3.36, "HSE06, relaxed": 3.17}, {"member": "cell 3, site 139 (Sn2Zn)", "note": "Its trapped form is shallow in r²SCAN.", "r²SCAN": 3.58, "HSE06": 3.09, "DD-PBE0": 2.66, "HISS": 2.9, "HSE06, relaxed": 3.06}, {"member": "cell 4, site 122 (SnZn2)", "r²SCAN": 4.24, "HSE06": 3.96, "DD-PBE0": 3.61, "HISS": 4.13, "HSE06, relaxed": 3.9}, {"member": "cell 5, site 91 (Zn4)", "note": "Its trapped form is shallow in r²SCAN.", "r²SCAN": 4.31, "HSE06": 3.88, "DD-PBE0": 3.48, "HISS": 3.84, "HSE06, relaxed": 3.82}, {"member": "cell 6, site 154 (SnZn3)", "r²SCAN": 3.96, "HSE06": 3.56, "DD-PBE0": 3.15, "HISS": 3.46, "HSE06, relaxed": 3.52}], "agreement": {"margin": 0.05, "all methods": {"on_each_member's_sign": {"agree": 6, "disagree": 0}, "on_each_pair's_order": {"agree": 14, "disagree": 1}}, "HSE06 against r²SCAN": {"on_each_member's_sign": {"agree": 6, "disagree": 0}, "on_each_pair's_order": {"agree": 14, "disagree": 1}, "mean_difference": -0.402, "mean_absolute_difference_as_percent_of_the_mean_size": 9.7, "mean_absolute_difference_in_changes_between_members_as_percent_of_their_mean_size": 11.8}, "DD-PBE0 against r²SCAN": {"on_each_member's_sign": {"agree": 6, "disagree": 0}, "on_each_pair's_order": {"agree": 14, "disagree": 1}, "mean_difference": -0.795, "mean_absolute_difference_as_percent_of_the_mean_size": 19.1, "mean_absolute_difference_in_changes_between_members_as_percent_of_their_mean_size": 16.1}, "HISS against r²SCAN": {"on_each_member's_sign": {"agree": 6, "disagree": 0}, "on_each_pair's_order": {"agree": 14, "disagree": 1}, "mean_difference": -0.418, "mean_absolute_difference_as_percent_of_the_mean_size": 10.1, "mean_absolute_difference_in_changes_between_members_as_percent_of_their_mean_size": 33.4}, "HSE06, relaxed against r²SCAN": {"on_each_member's_sign": {"agree": 6, "disagree": 0}, "on_each_pair's_order": {"agree": 14, "disagree": 1}, "mean_difference": -0.463, "mean_absolute_difference_as_percent_of_the_mean_size": 11.1, "mean_absolute_difference_in_changes_between_members_as_percent_of_their_mean_size": 10.4}}}, {"quantity": "the energy of filling the same site's vacancy from H₂, from charge 0 to +1, for each H and with electrons at the conduction edge, in eV", "methods_and_checks": ["Plane-wave PAW DFT, in periodic amorphous cells of 52 to 72 metal atoms that a learned potential quenched and r²SCAN relaxed. r²SCAN found the structures, and the hybrids are single points there. DD-PBE0 has 1/ε∞ of exact exchange, and HISS is a double range-separated hybrid. \"HSE06, relaxed\" is no single point, but has each structure converged again in HSE06. At each charge DFT relaxed starting structures about the site, and for a full shell that stayed there a learned potential proposed more. The lowest form at the site was taken, which needn't be the lowest in the cell. Where hops were searched, it then settled, step by step, into any lower minimum that it reaches with its electrons kept, either over less than 0.2 eV or, if that minimum is no hop away, by a way no higher than its lowest hop. Values are for the settled form unless they say otherwise. Only forms with the H on metal were searched, and a hydroxyl beside trapped electrons may lie lower, as one did by 1.1 eV in r²SCAN in a cell of amorphous SnO₂. Further electrons count as the defect's if a metal within 4.2 Å of the H has a good share of them, so their trap may be a new bond beside it. Some starts at −1 moved metals, an O or the H by 1 to 3 Å to make room for one, and how fast such a form arises is unknown. The learned potential followed up only the first round of those starts, and only where that gave a new or lower form. A formation energy has the Fermi level at the conduction edge, counts O from ½O₂ and H from ½H₂ at rest, and has Kumagai and Oba's correction for a charge's images. A level (q/q′) is the Fermi level at which those charges tie. Levels are counted from the same method's conduction edge in the perfect cell, with its atoms at rest, so a negative one is in the gap and a positive one in the band. A site that has no such form, as one that traps nothing, has no value. A random sample of defects was repeated, across some tens of amorphous oxides of In or Sn with various other cations. From each method's conduction edge, 136 levels lay on average 0.53 eV higher in r²SCAN than in the RPA with G₀W₀'s edge, and 0.38 higher in HSE06 (20 and 14% of G₀W₀'s gap). DD-PBE0's and HISS's differed from the RPA's by 2 and 4% of it (root mean squares), though their gaps are 19 and 23% wider. None of those was a one-electron level, or that of a hydroxyl's own search. Shallow forms may ionise in a larger cell. Nothing that this method gives for defects in this film has been checked against measurements. Against six measured amorphous oxides with Sn or Mg, HSE06's gaps were on average 31% too narrow, and HISS's and DD-PBE0's 12 and 15% off (root mean squares). What follows is of the same method in oxides of In, Ga and Zn alone. We found no measured thermodynamic level or formation energy of this defect in an amorphous film, so those and their trends with composition are unchecked. In crystalline ZnO, r²SCAN makes H on an O site a shallow donor, as is observed. Five of hydrogen's harmonic wavenumbers in crystalline ZnO and In₂O₃ were 5.3% from measured ones in r²SCAN (root mean square, with the stretches' anharmonicity taken out), which just misses our bar of 5%. This defect's two were 8% low and 5% high. HSE06's gap of amorphous InGaZnO₄ is 21% under measured ones, and DD-PBE0's and HISS's are 8 to 9% over."], "members": [{"member": "cell 1, site 97 (AlSnZn)", "r²SCAN": -1.23, "HSE06": -0.92, "DD-PBE0": -0.5, "HISS": -0.71, "HSE06, relaxed": -0.88}, {"member": "cell 2, site 161 (SnZn2)", "r²SCAN": -0.28, "HSE06": 0.01, "DD-PBE0": 0.42, "HISS": 0.21, "HSE06, relaxed": 0.07}, {"member": "cell 3, site 139 (Sn2Zn)", "r²SCAN": 0.09, "HSE06": 0.33, "DD-PBE0": 0.75, "HISS": 0.58, "HSE06, relaxed": 0.38}, {"member": "cell 5, site 91 (Zn4)", "r²SCAN": -0.65, "HSE06": -0.35, "DD-PBE0": 0.1, "HISS": 0.04, "HSE06, relaxed": -0.32}, {"member": "cell 6, site 154 (SnZn3)", "r²SCAN": -0.53, "HSE06": -0.27, "DD-PBE0": 0.14, "HISS": -0.05, "HSE06, relaxed": -0.23}], "agreement": {"margin": 0.05, "all methods": {"on_each_member's_sign": {"agree": 2, "disagree": 3}, "on_each_pair's_order": {"agree": 9, "disagree": 1}}, "HSE06 against r²SCAN": {"on_each_member's_sign": {"agree": 4, "disagree": 0, "too_close_to_tell": 1}, "on_each_pair's_order": {"agree": 10, "disagree": 0}, "mean_difference": 0.28, "mean_absolute_difference_as_percent_of_the_mean_size": 50.4, "mean_absolute_difference_in_changes_between_members_as_percent_of_their_mean_size": 6.0}, "DD-PBE0 against r²SCAN": {"on_each_member's_sign": {"agree": 2, "disagree": 3}, "on_each_pair's_order": {"agree": 9, "disagree": 0, "too_close_to_tell": 1}, "mean_difference": 0.702, "mean_absolute_difference_as_percent_of_the_mean_size": 126.3, "mean_absolute_difference_in_changes_between_members_as_percent_of_their_mean_size": 8.0}, "HISS against r²SCAN": {"on_each_member's_sign": {"agree": 2, "disagree": 1, "too_close_to_tell": 2}, "on_each_pair's_order": {"agree": 9, "disagree": 1}, "mean_difference": 0.534, "mean_absolute_difference_as_percent_of_the_mean_size": 96.0, "mean_absolute_difference_in_changes_between_members_as_percent_of_their_mean_size": 15.0}, "HSE06, relaxed against r²SCAN": {"on_each_member's_sign": {"agree": 4, "disagree": 1}, "on_each_pair's_order": {"agree": 10, "disagree": 0}, "mean_difference": 0.324, "mean_absolute_difference_as_percent_of_the_mean_size": 58.3, "mean_absolute_difference_in_changes_between_members_as_percent_of_their_mean_size": 5.6}}}, {"quantity": "the energy of filling the same site's vacancy from H₂, from charge +2 to +1, for each H and with electrons at the conduction edge, in eV", "methods_and_checks": ["Plane-wave PAW DFT, in periodic amorphous cells of 52 to 72 metal atoms that a learned potential quenched and r²SCAN relaxed. r²SCAN found the structures, and the hybrids are single points there. DD-PBE0 has 1/ε∞ of exact exchange, and HISS is a double range-separated hybrid. \"HSE06, relaxed\" is no single point, but has each structure converged again in HSE06. At each charge DFT relaxed starting structures about the site, and for a full shell that stayed there a learned potential proposed more. The lowest form at the site was taken, which needn't be the lowest in the cell. Where hops were searched, it then settled, step by step, into any lower minimum that it reaches with its electrons kept, either over less than 0.2 eV or, if that minimum is no hop away, by a way no higher than its lowest hop. Values are for the settled form unless they say otherwise. Only forms with the H on metal were searched, and a hydroxyl beside trapped electrons may lie lower, as one did by 1.1 eV in r²SCAN in a cell of amorphous SnO₂. Further electrons count as the defect's if a metal within 4.2 Å of the H has a good share of them, so their trap may be a new bond beside it. Some starts at −1 moved metals, an O or the H by 1 to 3 Å to make room for one, and how fast such a form arises is unknown. The learned potential followed up only the first round of those starts, and only where that gave a new or lower form. A formation energy has the Fermi level at the conduction edge, counts O from ½O₂ and H from ½H₂ at rest, and has Kumagai and Oba's correction for a charge's images. A level (q/q′) is the Fermi level at which those charges tie. Levels are counted from the same method's conduction edge in the perfect cell, with its atoms at rest, so a negative one is in the gap and a positive one in the band. A site that has no such form, as one that traps nothing, has no value. A random sample of defects was repeated, across some tens of amorphous oxides of In or Sn with various other cations. From each method's conduction edge, 136 levels lay on average 0.53 eV higher in r²SCAN than in the RPA with G₀W₀'s edge, and 0.38 higher in HSE06 (20 and 14% of G₀W₀'s gap). DD-PBE0's and HISS's differed from the RPA's by 2 and 4% of it (root mean squares), though their gaps are 19 and 23% wider. None of those was a one-electron level, or that of a hydroxyl's own search. Shallow forms may ionise in a larger cell. Nothing that this method gives for defects in this film has been checked against measurements. Against six measured amorphous oxides with Sn or Mg, HSE06's gaps were on average 31% too narrow, and HISS's and DD-PBE0's 12 and 15% off (root mean squares). What follows is of the same method in oxides of In, Ga and Zn alone. We found no measured thermodynamic level or formation energy of this defect in an amorphous film, so those and their trends with composition are unchecked. In crystalline ZnO, r²SCAN makes H on an O site a shallow donor, as is observed. Five of hydrogen's harmonic wavenumbers in crystalline ZnO and In₂O₃ were 5.3% from measured ones in r²SCAN (root mean square, with the stretches' anharmonicity taken out), which just misses our bar of 5%. This defect's two were 8% low and 5% high. HSE06's gap of amorphous InGaZnO₄ is 21% under measured ones, and DD-PBE0's and HISS's are 8 to 9% over."], "members": [{"member": "cell 1, site 97 (AlSnZn)", "r²SCAN": -0.51, "HSE06": -0.59, "DD-PBE0": -1.04, "HISS": -0.89, "HSE06, relaxed": -0.65}, {"member": "cell 2, site 161 (SnZn2)", "r²SCAN": 0.02, "HSE06": -0.17, "DD-PBE0": -0.63, "HISS": -0.54, "HSE06, relaxed": -0.22}, {"member": "cell 3, site 139 (Sn2Zn)", "r²SCAN": -0.69, "HSE06": -0.94, "DD-PBE0": -1.41, "HISS": -1.28, "HSE06, relaxed": -0.99}, {"member": "cell 5, site 91 (Zn4)", "r²SCAN": -0.31, "HSE06": -0.56, "DD-PBE0": -1.07, "HISS": -1.08, "HSE06, relaxed": -0.56}, {"member": "cell 6, site 154 (SnZn3)", "r²SCAN": -0.66, "HSE06": -0.83, "DD-PBE0": -1.3, "HISS": -1.28, "HSE06, relaxed": -0.86}], "agreement": {"margin": 0.05, "all methods": {"on_each_member's_sign": {"agree": 4, "disagree": 0, "too_close_to_tell": 1}, "on_each_pair's_order": {"agree": 8, "disagree": 1, "too_close_to_tell": 1}}, "HSE06 against r²SCAN": {"on_each_member's_sign": {"agree": 4, "disagree": 0, "too_close_to_tell": 1}, "on_each_pair's_order": {"agree": 8, "disagree": 0, "too_close_to_tell": 2}, "mean_difference": -0.188, "mean_absolute_difference_as_percent_of_the_mean_size": 42.9, "mean_absolute_difference_in_changes_between_members_as_percent_of_their_mean_size": 23.7}, "DD-PBE0 against r²SCAN": {"on_each_member's_sign": {"agree": 4, "disagree": 0, "too_close_to_tell": 1}, "on_each_pair's_order": {"agree": 8, "disagree": 0, "too_close_to_tell": 2}, "mean_difference": -0.66, "mean_absolute_difference_as_percent_of_the_mean_size": 150.7, "mean_absolute_difference_in_changes_between_members_as_percent_of_their_mean_size": 30.5}, "HISS against r²SCAN": {"on_each_member's_sign": {"agree": 4, "disagree": 0, "too_close_to_tell": 1}, "on_each_pair's_order": {"agree": 8, "disagree": 1, "too_close_to_tell": 1}, "mean_difference": -0.584, "mean_absolute_difference_as_percent_of_the_mean_size": 133.3, "mean_absolute_difference_in_changes_between_members_as_percent_of_their_mean_size": 47.5}, "HSE06, relaxed against r²SCAN": {"on_each_member's_sign": {"agree": 4, "disagree": 0, "too_close_to_tell": 1}, "on_each_pair's_order": {"agree": 9, "disagree": 0, "too_close_to_tell": 1}, "mean_difference": -0.226, "mean_absolute_difference_as_percent_of_the_mean_size": 51.6, "mean_absolute_difference_in_changes_between_members_as_percent_of_their_mean_size": 20.9}}}, {"quantity": "the barrier of the lowest hop found at charge +1 (from H on metal to a hydroxyl), in eV", "methods_and_checks": ["Plane-wave PAW DFT, in periodic amorphous cells of 52 to 72 metal atoms that a learned potential quenched and r²SCAN relaxed. r²SCAN found the structures, and the hybrids are single points there. DD-PBE0 has 1/ε∞ of exact exchange, and HISS is a double range-separated hybrid. \"HSE06, relaxed\" is no single point, but has each structure converged again in HSE06. At each charge DFT relaxed starting structures about the site, and for a full shell that stayed there a learned potential proposed more. The lowest form at the site was taken, which needn't be the lowest in the cell. Where hops were searched, it then settled, step by step, into any lower minimum that it reaches with its electrons kept, either over less than 0.2 eV or, if that minimum is no hop away, by a way no higher than its lowest hop. Values are for the settled form unless they say otherwise. Only forms with the H on metal were searched, and a hydroxyl beside trapped electrons may lie lower, as one did by 1.1 eV in r²SCAN in a cell of amorphous SnO₂. Further electrons count as the defect's if a metal within 4.2 Å of the H has a good share of them, so their trap may be a new bond beside it. Some starts at −1 moved metals, an O or the H by 1 to 3 Å to make room for one, and how fast such a form arises is unknown. The learned potential followed up only the first round of those starts, and only where that gave a new or lower form. A hop moves an O or H by over 1.5 Å to another site, or changes what an H is bonded to. It keeps any trapped electrons at every minimum and saddle on its way, and in r²SCAN has a barrier back of at least 0.15 eV. Its barrier is r²SCAN's highest saddle over the start, with no zero-point energy or correction for images. Where it has several, those within 0.1 eV of that one were tested too, and some lower ones, as where its prefactor is large. Its rate adds the waiting time over any of them that lengthens the wait by a quarter or more in some method. An untested one may still be the slowest. A rate is along that one way, and counts no time in any minimum but the start. A hop's end may fall further. A single hop may be undone, so these aren't the activation energies of diffusion. A hop is a site's lowest of its sort in r²SCAN, even where the defect would sooner ionise. A site has no value where none of that sort was converged, and may have none where its search suggests a lower one, so those that have one needn't be typical. Nor has it one in a method in which the hop is shallow, with a filled level at its start or a counted saddle over the conduction edge or within 0.3 eV of it. A random sample of defects was repeated, across some tens of amorphous oxides of In or Sn with various other cations. Against the RPA at the same structures, 227 barriers differed by 14% of their mean in r²SCAN, 8% in HSE06, 7% in DD-PBE0 and 18% in HISS (root mean squares). On average r²SCAN's were 7% lower, and HISS's 7% higher. The following tests are of the same methods in amorphous In–Ga–Zn oxides, and not in this film. Converged again in cells eight times as large, in r²SCAN at the lower cutoff, 61 barriers moved by 0.10 eV (root mean square; 12% of their mean), and most where the defect rearranges the film widely. Nine more had saddles whose filled level lay over r²SCAN's conduction edge or within 0.3 eV of it, and at least four of those ionised. Even with their electrons kept at the defect, the nine fell by 25% on average (17% in HSE06 at those structures), and two by over 75%. Nothing that this method gives for defects in this film has been checked against measurements. Against six measured amorphous oxides with Sn or Mg, HSE06's gaps were on average 31% too narrow, and HISS's and DD-PBE0's 12 and 15% off (root mean squares). What follows is of the same method in oxides of In, Ga and Zn alone. We found no measured barrier or rate that is known to be this defect's, so these values are unchecked. Models of films' anneals and transistors' drift that were built on like calculations have missed their tests against measurements."], "members": [{"member": "cell 1, site 97 (AlSnZn)", "r²SCAN": 1.34, "HSE06": 1.38, "DD-PBE0": 1.45, "HISS": 1.65, "HSE06, relaxed": 1.39}, {"member": "cell 2, site 161 (SnZn2)", "r²SCAN": 1.18, "HSE06": 1.23, "DD-PBE0": 1.29, "HISS": 1.46, "HSE06, relaxed": 1.21}, {"member": "cell 3, site 139 (Sn2Zn)", "r²SCAN": 0.7, "HSE06": 0.7, "DD-PBE0": 0.74, "HISS": 0.87, "HSE06, relaxed": 0.7}, {"member": "cell 4, site 122 (SnZn2)", "r²SCAN": 1.72, "HSE06": 1.8, "DD-PBE0": 1.87, "HISS": 2.11, "HSE06, relaxed": 1.79}, {"member": "cell 5, site 91 (Zn4)", "r²SCAN": 1.35, "HSE06": 1.37, "DD-PBE0": 1.39, "HISS": 1.41, "HSE06, relaxed": 1.37}, {"member": "cell 6, site 154 (SnZn3)", "r²SCAN": 1.06, "HSE06": 1.12, "DD-PBE0": 1.16, "HISS": 1.29, "HSE06, relaxed": 1.12}], "agreement": {"margin": 0.05, "all methods": {"on_each_member's_sign": {"agree": 6, "disagree": 0}, "on_each_pair's_order": {"agree": 13, "disagree": 0, "too_close_to_tell": 2}}, "HSE06 against r²SCAN": {"on_each_member's_sign": {"agree": 6, "disagree": 0}, "on_each_pair's_order": {"agree": 14, "disagree": 0, "too_close_to_tell": 1}, "mean_difference": 0.0417, "mean_absolute_difference_as_percent_of_the_mean_size": 3.4, "mean_absolute_difference_in_changes_between_members_as_percent_of_their_mean_size": 8.6}, "DD-PBE0 against r²SCAN": {"on_each_member's_sign": {"agree": 6, "disagree": 0}, "on_each_pair's_order": {"agree": 14, "disagree": 0, "too_close_to_tell": 1}, "mean_difference": 0.0917, "mean_absolute_difference_as_percent_of_the_mean_size": 7.5, "mean_absolute_difference_in_changes_between_members_as_percent_of_their_mean_size": 12.6}, "HISS against r²SCAN": {"on_each_member's_sign": {"agree": 6, "disagree": 0}, "on_each_pair's_order": {"agree": 13, "disagree": 0, "too_close_to_tell": 2}, "mean_difference": 0.24, "mean_absolute_difference_as_percent_of_the_mean_size": 19.6, "mean_absolute_difference_in_changes_between_members_as_percent_of_their_mean_size": 34.6}, "HSE06, relaxed against r²SCAN": {"on_each_member's_sign": {"agree": 6, "disagree": 0}, "on_each_pair's_order": {"agree": 14, "disagree": 0, "too_close_to_tell": 1}, "mean_difference": 0.0383, "mean_absolute_difference_as_percent_of_the_mean_size": 3.1, "mean_absolute_difference_in_changes_between_members_as_percent_of_their_mean_size": 8.0}}}, {"quantity": "the barrier of the lowest hop found at charge +1 (H moves among the metals), in eV", "methods_and_checks": ["Plane-wave PAW DFT, in periodic amorphous cells of 52 to 72 metal atoms that a learned potential quenched and r²SCAN relaxed. r²SCAN found the structures, and the hybrids are single points there. DD-PBE0 has 1/ε∞ of exact exchange, and HISS is a double range-separated hybrid. \"HSE06, relaxed\" is no single point, but has each structure converged again in HSE06. At each charge DFT relaxed starting structures about the site, and for a full shell that stayed there a learned potential proposed more. The lowest form at the site was taken, which needn't be the lowest in the cell. Where hops were searched, it then settled, step by step, into any lower minimum that it reaches with its electrons kept, either over less than 0.2 eV or, if that minimum is no hop away, by a way no higher than its lowest hop. Values are for the settled form unless they say otherwise. Only forms with the H on metal were searched, and a hydroxyl beside trapped electrons may lie lower, as one did by 1.1 eV in r²SCAN in a cell of amorphous SnO₂. Further electrons count as the defect's if a metal within 4.2 Å of the H has a good share of them, so their trap may be a new bond beside it. Some starts at −1 moved metals, an O or the H by 1 to 3 Å to make room for one, and how fast such a form arises is unknown. The learned potential followed up only the first round of those starts, and only where that gave a new or lower form. A hop moves an O or H by over 1.5 Å to another site, or changes what an H is bonded to. It keeps any trapped electrons at every minimum and saddle on its way, and in r²SCAN has a barrier back of at least 0.15 eV. Its barrier is r²SCAN's highest saddle over the start, with no zero-point energy or correction for images. Where it has several, those within 0.1 eV of that one were tested too, and some lower ones, as where its prefactor is large. Its rate adds the waiting time over any of them that lengthens the wait by a quarter or more in some method. An untested one may still be the slowest. A rate is along that one way, and counts no time in any minimum but the start. A hop's end may fall further. A single hop may be undone, so these aren't the activation energies of diffusion. A hop is a site's lowest of its sort in r²SCAN, even where the defect would sooner ionise. A site has no value where none of that sort was converged, and may have none where its search suggests a lower one, so those that have one needn't be typical. Nor has it one in a method in which the hop is shallow, with a filled level at its start or a counted saddle over the conduction edge or within 0.3 eV of it. A random sample of defects was repeated, across some tens of amorphous oxides of In or Sn with various other cations. Against the RPA at the same structures, 227 barriers differed by 14% of their mean in r²SCAN, 8% in HSE06, 7% in DD-PBE0 and 18% in HISS (root mean squares). On average r²SCAN's were 7% lower, and HISS's 7% higher. The following tests are of the same methods in amorphous In–Ga–Zn oxides, and not in this film. Converged again in cells eight times as large, in r²SCAN at the lower cutoff, 61 barriers moved by 0.10 eV (root mean square; 12% of their mean), and most where the defect rearranges the film widely. Nine more had saddles whose filled level lay over r²SCAN's conduction edge or within 0.3 eV of it, and at least four of those ionised. Even with their electrons kept at the defect, the nine fell by 25% on average (17% in HSE06 at those structures), and two by over 75%. Nothing that this method gives for defects in this film has been checked against measurements. Against six measured amorphous oxides with Sn or Mg, HSE06's gaps were on average 31% too narrow, and HISS's and DD-PBE0's 12 and 15% off (root mean squares). What follows is of the same method in oxides of In, Ga and Zn alone. We found no measured barrier or rate that is known to be this defect's, so these values are unchecked. Models of films' anneals and transistors' drift that were built on like calculations have missed their tests against measurements."], "members": [{"member": "cell 1, site 97 (AlSnZn)", "r²SCAN": 2.01, "HSE06": 1.86, "DD-PBE0": 1.84, "HISS": 1.78, "HSE06, relaxed": 1.87}, {"member": "cell 2, site 161 (SnZn2)", "r²SCAN": 0.45, "HSE06": 0.47, "DD-PBE0": 0.45, "HISS": 0.42, "HSE06, relaxed": 0.47}, {"member": "cell 4, site 122 (SnZn2)", "r²SCAN": 2.03, "HSE06": 2.05, "DD-PBE0": 2.06, "HISS": 2.12, "HSE06, relaxed": 2.05}, {"member": "cell 5, site 91 (Zn4)", "r²SCAN": 2.1, "HSE06": 2.1, "DD-PBE0": 2.08, "HISS": 2.05, "HSE06, relaxed": 2.11}, {"member": "cell 6, site 154 (SnZn3)", "r²SCAN": 1.54, "HSE06": 1.58, "DD-PBE0": 1.6, "HISS": 1.63, "HSE06, relaxed": 1.57}], "agreement": {"margin": 0.05, "all methods": {"on_each_member's_sign": {"agree": 5, "disagree": 0}, "on_each_pair's_order": {"agree": 8, "disagree": 1, "too_close_to_tell": 1}}, "HSE06 against r²SCAN": {"on_each_member's_sign": {"agree": 5, "disagree": 0}, "on_each_pair's_order": {"agree": 8, "disagree": 0, "too_close_to_tell": 2}, "mean_difference": -0.014, "mean_absolute_difference_as_percent_of_the_mean_size": 2.8, "mean_absolute_difference_in_changes_between_members_as_percent_of_their_mean_size": 10.6}, "DD-PBE0 against r²SCAN": {"on_each_member's_sign": {"agree": 5, "disagree": 0}, "on_each_pair's_order": {"agree": 8, "disagree": 0, "too_close_to_tell": 2}, "mean_difference": -0.02, "mean_absolute_difference_as_percent_of_the_mean_size": 3.4, "mean_absolute_difference_in_changes_between_members_as_percent_of_their_mean_size": 13.5}, "HISS against r²SCAN": {"on_each_member's_sign": {"agree": 5, "disagree": 0}, "on_each_pair's_order": {"agree": 8, "disagree": 1, "too_close_to_tell": 1}, "mean_difference": -0.026, "mean_absolute_difference_as_percent_of_the_mean_size": 6.0, "mean_absolute_difference_in_changes_between_members_as_percent_of_their_mean_size": 20.6}, "HSE06, relaxed against r²SCAN": {"on_each_member's_sign": {"agree": 5, "disagree": 0}, "on_each_pair's_order": {"agree": 9, "disagree": 0, "too_close_to_tell": 1}, "mean_difference": -0.012, "mean_absolute_difference_as_percent_of_the_mean_size": 2.7, "mean_absolute_difference_in_changes_between_members_as_percent_of_their_mean_size": 9.2}}}]}